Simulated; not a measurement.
{"formula": "C3H10N2O2", "space_group": "Pna2_1", "property": "relaxed structure and formation energy", "method": {"name": "r²SCAN+rVV10", "program": "dft", "known_error": "On molecular and organic crystals with hydrogen in our tests, none with a Hubbard U, it put 14 formation energies 0.1 eV per atom below their measured enthalpies, and made volumes 5% too small, on average. Its competing phases and elements may have used any of our builds. Put on one zero, their energies agreed within 0.13 meV per atom in nine of ten, but about one magnetic run in fifty ended in another state."}, "notes": ["The hull is built from a list of measured and predicted phases of these elements, in the same method. Most of those were relaxed by a learned potential and then loosely by DFT, which in a few left the potential's cell as it was.", "The formation energy leaves out zero-point energy, which matters with so much hydrogen, and in our tests those of compounds rich in N–H bonds lay 0.06 to 0.19 eV per atom below their measured enthalpies.", "The cohesive energy is relative to free atoms, and not to free molecules.", "An organic compound can lie far above the hull and still keep, since its bonds change only over high barriers.", "The groups are judged by their atoms' distances, and leave out bonds to metals.", "A label such as C1 counts that element's sites, in the structure's order.", "The formation energy is relative to graphite, H₂ molecules, O₂ molecules and N₂ molecules.", "Our list of phases has no other structure of this formula, so none was compared.", "In a crystal of molecules, the gap in r²SCAN+rVV10 was typically 35 to 45% narrower than by G₀W₀ in our tests."], "values": {"formation_energy_eV_per_atom": -0.482, "energy_above_hull_meV_per_atom": 73, "cohesive_energy_eV_per_atom": 4.12, "band_gap_eV": 5.2, "gap_is_direct": true, "least_direct_gap_eV": 5.2, "density_g_per_cm3": 1.23, "volume_Å3_per_atom": 8.44, "magnetic_order": "none", "covalent_groups_of_non_metals_per_formula_unit": {"CH6N": 1, "C2H4NO2": 1}, "dimensions_of_bonding": 0, "is_polar": true, "nearest_neighbours_Å": {"H–N": 1.02, "C–H": 1.09, "C–O": 1.27}, "neighbours": {"C1 and C3": "3 H at 1.09 to 1.10 Å and 1 N at 1.44 to 1.48 Å", "C2": "2 O at 1.27 and 1.28 Å and 1 N at 1.36 Å", "H1, H3, H6, H8, H9 and H10": "1 C at 1.09 to 1.10 Å", "H2, H4 and H5": "1 N at 1.04 to 1.05 Å, facing 1 O at 1.68 to 1.70 Å (N–H···O 165 to 171°)", "H7": "1 N at 1.02 Å, facing 1 O at 1.86 Å (N–H···O 170°)", "O1 and O2": "1 C at 1.27 to 1.28 Å", "N1": "3 H (2 at 1.04 and 1 at 1.05 Å) and 1 C at 1.48 Å", "N2": "1 H at 1.02 Å and 2 C at 1.36 and 1.44 Å (C–N–C 123°)"}, "lowest_mixture_of_other_formulas": [{"formula": "NH3·H2O", "space_group": "Pbca", "share_of_atoms": 0.824, "formation_energy_eV_per_atom": -0.675}, {"formula": "C", "share_of_atoms": 0.176}], "energy_above_that_mixture_meV_per_atom": 73}, "measured": ["Measured at 100 K: a = 9.349 Å, b = 6.979 Å and c = 9.155 Å (Lee et al., RSC Advances, 2020; COD 7241681). The relaxed volume is 4.0% smaller. In the measured cell, the relaxed fractional coordinates put every atom but H within 0.06 Å of its measured place, and every H within 0.24 Å. A measured place of H is often rough, above all where it was found with X-rays, which hardly see H and put it too near the atom that it is bonded to.", "Measured: volume 8.78 Å³/atom (100 K, diffraction)."], "structure": {"cell": {"a": 9.313, "b": 6.766, "c": 9.104}, "sites": [["C", "4a", 0.026, 0.1308, 0], ["C", "4a", 0.1863, 0.6941, 0.1112], ["C", "4a", 0.2397, 0.2245, 0.3522], ["H", "4a", 0.0115, -0.0069, 0.9403], ["H", "4a", 0.0625, 0.6948, 0.3348], ["H", "4a", 0.0644, 0.8482, 0.5744], ["H", "4a", 0.0493, 0.4293, 0.9527], ["H", "4a", 0.1196, 0.2768, 0.8238], ["H", "4a", 0.1253, 0.1222, 0.0626], ["H", "4a", 0.1202, 0.3004, 0.5428], ["H", "4a", 0.1488, 0.7556, 0.8228], ["H", "4a", 0.1713, 0.3273, 0.2918], ["H", "4a", 0.2156, 0.073, 0.3171], ["O", "4a", 0.068, 0.617, 0.0716], ["O", "4a", 0.2194, 0.7212, 0.246], ["N", "4a", 0.0333, 0.2973, 0.8955], ["N", "4a", 0.2185, 0.255, 0.5077]], "relaxed_in": "r²SCAN+rVV10", "before_relaxation": {"source": "a measured one from the Crystallography Open Database", "space_group": "Pna2_1", "cell": {"a": 9.349, "b": 6.979, "c": 9.155}, "sites": [["C", "4a", 0.0259, 0.139, 0], ["C", "4a", 0.1851, 0.6943, 0.1099], ["C", "4a", 0.24, 0.2295, 0.3526], ["H", "4a", 0.0106, 0.026, 0.946], ["H", "4a", 0.0446, 0.6939, 0.3412], ["H", "4a", 0.0486, 0.836, 0.5641], ["H", "4a", 0.0506, 0.4123, 0.9431], ["H", "4a", 0.1075, 0.2795, 0.8389], ["H", "4a", 0.1174, 0.129, 0.0518], ["H", "4a", 0.1412, 0.2956, 0.5386], ["H", "4a", 0.1602, 0.759, 0.8291], ["H", "4a", 0.1879, 0.312, 0.3001], ["H", "4a", 0.2202, 0.1026, 0.3224], ["O", "4a", 0.0693, 0.6165, 0.0684], ["O", "4a", 0.2156, 0.7227, 0.2444], ["N", "4a", 0.0371, 0.2991, 0.8948], ["N", "4a", 0.2185, 0.2539, 0.5085]]}}, "notes_on_the_results": {"notes": ["DFT reaches this structure both by itself and after a learned potential has taken the relaxation's first steps. No distortion of lower symmetry was looked for, except any that an order of spins or orbitals brings, so the crystal may be unstable against one.", "The strongest bonds, judged by their lengths, form separate C₂H₄O₂N and CH₃NH₃ groups, and the shortest contact between those is H–O at 1.68 Å. Between atoms other than H it is O–N at 2.71 Å.", "The relaxed crystal is itself among the listed phases, and the Materials Project or the COD lists a sample in its space group.", "No moments survive from a start with parallel spins.", "The band gap is direct, at Γ. The conduction bands are as low at a point near k = (0, 0, 0.25), to within 0.01 eV. Here k is in the reciprocal axes of the conventional cell."]}, "run_times": {"relaxation_and_ground_state": ["The learned potential PET-MAD, first guess at the structure, which DFT may not use (68 atoms): 30 s on 4 vCPUs (AMD EPYC).", "r²SCAN+rVV10 single point, 2 runs (68 atoms, 16 k-points, spin-polarised): 12 to 20 s each on 16 vCPUs (AMD EPYC).", "r²SCAN+rVV10 relaxation, 4 runs (68 atoms): from 19 s (72 k-points, 2 steps) to 35 s (16 k-points, 13 steps) on 16 vCPUs (AMD EPYC), summing to 99 s.", "r²SCAN+rVV10 single point with band energies, 2 runs (68 atoms, 16 k-points): 14 s (bands at 12 k-points) and 21 s (bands at 39 k-points) on 16 vCPUs (AMD EPYC).", "Together these used 46 vCPU-minutes."]}}